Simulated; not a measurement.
{"film": "amorphous Ga–Zn oxide (Ga:Zn = 1:1)", "defect": "a doubly ionised oxygen vacancy", "series": "Oxygen vacancies in whole cells of amorphous In–Ga–Zn oxides, from film to film", "method": "Plane-wave PAW DFT in our DFT code, at the one k-point (¼, ¼, ¼) and at the film's own fixed lattice. r²SCAN found the structures, with the middle of a smooth cutoff at 330 eV in the searches and then at 540 eV. HSE06, DD-PBE0 and HISS are single points at those structures, at 510 eV. DD-PBE0 has 1/ε∞ = 0.306 of exact exchange, by the film's calculated ε∞, and HISS is a double range-separated hybrid. An even number of electrons was relaxed without spin, and then tested for a lower magnetic state in r²SCAN, but not in the hybrids. \"HSE06, relaxed\" has each structure converged again in HSE06. The search alone was at the k-point (½, ½, ½). A site is named by the metals about its O in the perfect film. A vacancy's site is the O's place that is left over when all O are matched to those by the least movement. The vacancy was relaxed at every O, and again with each near O halfway into it. Further starts came from a learned potential, which relaxed nine hard shakes at every O, and annealed the 16 lowest sites for 16 ps at up to 900 K. The neutral vacancy was relaxed at every O and about the lowest ionised forms, with metals drawn together, but had no anneal of its own, which may raise the level. A neutral form counts only if it keeps its electrons, though one that gives them to the conduction band may lie lower. A minimum or a hop wasn't kept if its atoms that move over 0.5 Å (16 or more, for a neutral form) form a chain across the cell, and so join their own images. A glass can relax for good when it's disturbed. So at low or limiting minima the defect was undone and the film relaxed, and any gain of over 0.05 eV was added back there, and at each minimum that is nearer to that film than to the first. That test can miss a gain, so a low site may still owe some of its depth to one. It can also find a gain that a form hadn't taken, which puts that form too high. A vacancy's O was put back in its own place and in other holes, 24 of them for the lowest sites. A minimum's chain across the cell was counted from the first film. But once the search had ended, up to two refused minima of charge +2 were tested further, if they lay over 0.05 eV under the lowest and had no chain as counted from a film that had relaxed for good. Each was kept if it stayed that low after more tests for a gain, and also after allowing for its change against plain vacancies in a cell four times as large. A gain that those tests found was also added back at any kept minimum that is nearer to its film than to every earlier one. The table's energies are r²SCAN single points at 540 eV on the search's structures. An O's lowest minimum may also be one that the search for hops came upon, and the low sites were searched hardest. The cell's lowest were relaxed again at 540 eV. A linear fit of ours, of the hybrids' energies to interatomic distances, then picked any further minima of charge +2 that a hybrid might put under the lowest, and up to three of those were converged too. One was passed over if it lay in another relaxed film, or if its own or a neighbour's undoing showed a gain in r²SCAN, or by that fit one of over half its depth in a hybrid. No value is the fit's. A formation energy has the Fermi level at the same method's conduction edge, with the atoms at rest, counts O from ½O₂ and H from ½H₂, and has Kumagai and Oba's correction for a charge's images, as the mean over the cell's converged structures at that charge. The level is the Fermi level at which the lowest forms that were found at the two charges tie, wherever they lie in the cell. It's counted from that edge, so one in the gap is negative. Lengths, charges and harmonic wavenumbers are r²SCAN's. In, Ga and Zn count as bonded to O within 2.65, 2.35 and 2.5 Å, and to H within 2.45, 2.2 and 2.25. A bond to O is broken or made if it passes that by 0.15 Å on both sides.", "film's_making": "The film is modelled by 8 cubic, periodic and stoichiometric cells of 162 atoms, with no surface and no hydrogen of their own. A learned potential cooled each from a melt, at 10 K/ps from 1,900 to 700 K, at no pressure. r²SCAN relaxed the cells to zero pressure, though a cube keeps a shear stress of about 1 GPa, and aged them: it put a vacancy (neutral, and +2) or a proton at each O, or a hydride beside each metal atom, relaxed, undid that and relaxed again, and kept any form that was over 0.04 eV lower with no O–O or metal–metal bond. A wider search can still find lower ones. A sputtered or ALD film isn't made so, and its structure may differ.", "known_errors": "In six cells of different compositions, r²SCAN's search for the ionised vacancy went on with more starts at every O, about 65% more hops and a longer anneal at 1,000 K, which lowered the lowest site in two, by 0.05 and 0.15 eV (2 and 10% of the long-range barrier). None of those cells was of lowered density. A minimum that is nearer to several relaxed films than to the first takes the greatest of their gains, which may be too much. At the search's own sites every method takes r²SCAN's gain, which the lowest has in about a third of the cells. Some of a site's depth in a hybrid may be a gain of the film's that r²SCAN lacks. The remaining tests were of defects at single sites in such films. Forms in five compositions were relaxed again in cells eight times as large, in r²SCAN at the lower cutoff and with no new search. Some bare vacancies then gave their electrons to the band, and fell by 0.4 to 1.5 eV (30% of r²SCAN's gap or more), so the small cell can hold forms that a film wouldn't. They were all three neutral ones whose filled level lay within 0.3 eV of the conduction edge, three of 13 from there to 0.7, and seven of nine at +1 within 0.6, but none of 13 deeper forms. With electrons kept at the defect, 39 levels moved by 0.05 eV (root mean square; 4% of that gap), and 81 formation energies by 0.06, but 20 others, in which more than five atoms move over 0.5 Å, by 0.18 (15%). At the same structures, 16 r²SCAN levels differed in VASP by 0.04 eV, and 40 formation energies by 0.07 (root mean squares; 3 and 5% of the gap). From each method's conduction edge, 29 levels lay on average 0.57 eV higher in r²SCAN than in the RPA with G₀W₀'s edge, and 0.40 higher in HSE06 (19 and 14% of G₀W₀'s gap). DD-PBE0's and HISS's differed from the RPA's by 2 and 5% of it (root mean squares), though their gaps are 17% wider.", "lab_check": "We found no measured thermodynamic level or formation energy of this defect in an amorphous film, so those and their trends with composition are unchecked. In crystalline ZnO, each method makes the vacancy deep, with no stable +1 charge, as is observed. Its filled level's depth there was 32% (1.0 eV) less than its absorption peak's energy in HSE06, which misses our bar of 0.8 eV, and 9 to 11% less in DD-PBE0 and HISS. With no bar set, 53 neutral vacancies' filled levels in amorphous InGaZnO₄ were compared with the mean optical depths of states in two sorts of transistor, which were put down to vacancies only by comparison with DFT. On average HSE06's were 17 and 31% too shallow, DD-PBE0's 36 and 13% too deep, and HISS's within 15%. HSE06's gap of amorphous InGaZnO₄ is 21% under measured ones, and DD-PBE0's and HISS's are 8 to 9% over.", "cell": {"name": "cell 5", "atoms": "Ga36 Zn36 O90", "side_Å": 12.7, "film's_density_g/cm³": 5.17, "defects_per_cm³": "5e+20"}, "table_in_r²SCAN": {"columns": "the O that was taken out and its metals; after a plain relaxation, the O whose place is vacant, the furthest move of an atom in Å and the energy; and the energy of the lowest minimum that was found with the first O's place vacant. Energies are in eV, over the table's lowest.", "rows": ["72 Ga2Zn 118 1.5 1.32 none", "73 GaZn3 73 1.3 1.11 1.11", "74 GaZn3 74 1.1 0.79 0.36", "75 GaZn2 75 1.0 1.50 0.99", "76 GaZn2 76 0.7 1.78 1.78", "77 Ga2Zn 110 1.5 1.90 1.67", "78 Ga2Zn 78 1.2 1.43 1.31", "79 Ga3 79 1.2 3.19 3.19", "80 Ga2Zn 80 0.5 3.19 3.19", "81 Ga3 124 2.5 1.22 3.95", "82 GaZn2 82 1.2 2.31 2.31", "84 Ga2Zn 84 0.6 1.73 1.73", "85 Ga2Zn 85 1.1 1.53 1.50", "86 Ga3 86 1.1 1.42 1.33", "87 Ga2Zn 87 0.9 2.60 0.79", "88 GaZn2 88 1.1 1.68 1.66", "89 GaZn3 89 0.6 1.38 1.00", "90 Ga2Zn 90 0.9 2.47 2.28", "91 Ga2Zn2 91 0.9 2.66 2.62", "92 Ga2Zn 92 1.0 2.05 2.05", "93 Zn3 93 0.9 1.40 1.23", "94 Ga2Zn2 94 0.6 2.61 1.77", "95 Ga2Zn 95 0.9 2.34 2.34", "96 GaZn2 96 0.7 2.05 1.75", "97 GaZn2 97 0.9 1.41 1.41", "98 Ga2Zn 98 1.0 1.97 1.77", "99 Ga2Zn 99 0.7 3.94 3.94", "100 Ga2Zn 100 1.0 2.09 1.89", "101 Ga2Zn 101 1.4 2.91 2.22", "102 Ga3 102 1.1 1.97 1.81", "103 GaZn3 103 0.7 1.94 0.88", "104 Ga2Zn2 104 0.8 1.62 1.55", "105 GaZn2 105 1.0 1.64 1.02", "106 GaZn2 106 1.2 2.03 2.03", "107 Ga2Zn 107 1.0 2.23 2.23", "108 GaZn2 108 1.1 1.05 1.05", "109 GaZn3 109 0.7 1.78 1.67", "110 GaZn2 110 1.0 1.35 0.98", "111 Ga2Zn2 111 0.8 1.55 1.29", "112 GaZn3 112 1.4 2.00 1.64", "113 GaZn3 113 1.1 1.97 1.97", "114 GaZn2 114 0.9 2.04 2.00", "115 Ga2Zn 115 0.8 2.07 1.93", "116 Ga2Zn 116 0.8 1.69 1.12", "117 Ga2Zn2 117 2.1 1.90 0.78", "118 Ga3Zn 118 0.8 1.60 1.30", "119 GaZn2 119 1.1 2.25 2.25", "120 Ga2Zn 120 0.9 1.27 0.51", "121 GaZn2 121 1.7 1.50 1.50", "122 GaZn2 122 1.5 1.94 1.94", "124 GaZn3 124 1.5 1.09 0.32", "125 GaZn3 125 1.2 3.11 3.11", "126 Ga2Zn 126 0.5 2.83 1.97", "127 Ga2Zn 127 0.6 2.24 1.85", "128 Ga2Zn 128 1.1 2.44 2.44", "129 GaZn3 129 0.9 0.51 0.33", "130 GaZn2 130 1.5 1.41 1.19", "131 GaZn2 131 1.4 2.44 2.44", "132 Ga2Zn 93 3.2 1.40 none", "133 GaZn2 133 0.9 1.35 1.35", "134 Ga2Zn 134 1.4 1.14 1.00", "135 Ga2Zn2 135 1.3 0.67 0.00", "136 Ga2Zn 136 1.2 2.04 2.04", "137 Ga2Zn2 137 1.1 2.36 1.97", "138 Ga2Zn 138 0.5 3.74 3.54", "139 Ga3Zn 139 0.8 3.10 1.61", "140 Zn4 140 1.2 1.24 0.94", "141 GaZn2 141 0.8 1.14 1.13", "142 GaZn2 142 1.5 1.14 1.14", "143 Ga2Zn 143 0.9 2.46 2.46", "144 Ga2Zn 144 1.4 0.71 0.71", "145 Ga2Zn 145 0.9 2.82 2.15", "146 GaZn2 146 0.9 1.86 1.75", "147 Ga2Zn2 147 1.1 1.15 0.85", "148 Ga2Zn 148 2.1 2.24 2.21", "149 Ga2Zn 149 1.4 2.62 1.90", "150 GaZn3 93 1.8 1.39 1.80", "151 Ga2Zn2 151 1.2 0.35 0.25", "152 Ga2Zn 152 1.6 2.80 2.80", "153 GaZn3 153 0.6 1.27 0.40", "154 Ga2Zn 154 1.0 2.28 1.93", "155 Ga2Zn 155 1.1 1.17 0.05", "156 GaZn3 141 1.7 1.39 none", "157 Ga3 157 0.6 3.37 3.37", "158 GaZn3 158 1.3 2.26 2.26", "159 GaZn2 159 0.6 2.06 2.03", "160 Ga2Zn 160 1.2 2.65 2.65", "161 Ga2Zn 161 1.4 2.83 1.98"], "after_a_plain_relaxation": {"mean_eV": 1.91, "standard_deviation_eV": 0.71, "mean_by_metals_eV": {"GaZn3": "1.57 at 14 sites", "Ga2Zn2": "1.65 at 9 sites", "GaZn2": "1.71 at 21 sites", "Ga2Zn": "2.20 at 35 sites", "Ga3": "2.23 at 5 sites"}}}, "O_whose_plain_relaxation_failed_or_spanned_the_cell": {"Ga3": 1, "GaZn3": 1}, "cell's_gap_eV": {"r²SCAN": 1.92, "HSE06": 3.17, "DD-PBE0": 4.44, "HISS": 4.1, "HSE06, relaxed": 3.19}, "lowest_at_charge_+2": [{"site": "O 135 (Ga2Zn2)", "its_metals_in_the_perfect_film_(and_how_many_O_each_has)": "Ga at 1.85 Å (4 O), Ga at 1.92 Å (4 O), Zn at 2.01 Å (5 O), Zn at 2.40 Å (5 O)", "film's_change": {"furthest_move": "Zn by 2.13 Å", "move_over_0.5_Å": "4 Zn, 5 Ga and 11 O", "bonds_broken": "3 Ga–O and 7 Zn–O", "bonds_made": "5 Ga–O and 8 Zn–O"}, "atoms_within_3.5_Å_xyz": "O -1.28 -0.30 0.70; Zn -1.30 -0.66 -1.24; Zn -1.41 1.61 1.07; O -0.19 0.15 -2.56; O -0.35 2.58 -0.34; O 0.75 -2.50 0.55; Ga 1.06 1.40 -2.05; Ga 0.32 -1.72 2.18; O 1.38 -0.33 2.68; O 2.21 2.19 -0.85; Ga -2.42 -1.05 1.94; O -1.69 -2.65 -1.07; Zn 0.51 1.37 3.08; Ga 1.30 3.23 0.33", "formation_energy_eV": {"r²SCAN": 2.95, "HSE06": 3.34, "DD-PBE0": 4.48, "HISS": 4.41, "HSE06, relaxed": 3.38}, "notes": ["Here or in a minimum beside it the film itself has relaxed for good, for which 0.08 eV, from the search, was added to every method's energy."]}, {"site": "O 155 (Ga2Zn)", "its_metals_in_the_perfect_film_(and_how_many_O_each_has)": "Ga at 1.86 Å (4 O), Ga at 1.88 Å (4 O), Zn at 1.96 Å (5 O)", "film's_change": {"furthest_move": "O by 1.53 Å", "move_over_0.5_Å": "11 O, 5 Zn and 6 Ga", "bonds_broken": "6 Ga–O and 6 Zn–O", "bonds_made": "6 Ga–O and 6 Zn–O"}, "atoms_within_3.5_Å_xyz": "Zn -0.91 -0.97 1.00; O 0.37 -1.85 -0.14; O -2.42 0.15 0.37; Ga 1.81 -1.29 -1.07; O 1.17 0.05 -2.34; Ga -2.21 1.14 -1.16; O 1.77 2.31 -0.14; O 2.99 -0.07 -0.34; O -0.70 -0.84 2.89; Ga 1.65 1.80 -1.90; Ga 2.71 1.16 1.03; O -1.78 0.10 -2.57; O -1.45 2.71 -0.68; O 2.01 0.25 2.42; Ga -0.28 -0.70 -3.25; Zn -0.95 -3.02 -1.08; O -2.10 -2.61 0.74", "formation_energy_eV": {"r²SCAN": 3.01, "HSE06": 3.32, "DD-PBE0": 4.44, "HISS": 4.29, "HSE06, relaxed": 3.35}}, {"site": "O 135 (Ga2Zn2)", "its_metals_in_the_perfect_film_(and_how_many_O_each_has)": "Ga at 1.85 Å (4 O), Ga at 1.92 Å (4 O), Zn at 2.01 Å (5 O), Zn at 2.40 Å (5 O)", "film's_change": {"furthest_move": "O by 1.63 Å", "move_over_0.5_Å": "5 O, 2 Zn and 4 Ga", "bonds_broken": "3 Ga–O and 1 Zn–O", "bonds_made": "5 Ga–O and 3 Zn–O"}, "atoms_within_3.5_Å_xyz": "O -2.01 0.08 0.18; O 0.48 2.06 -0.28; Zn -1.43 -0.62 -1.59; Zn -1.28 1.88 0.59; Ga 1.06 1.30 -1.80; O 0.74 -2.46 0.61; O -0.27 0.45 -2.87; Ga 0.40 -1.83 2.33; Ga -2.42 -0.81 1.72; O 1.50 -0.42 2.70; O -1.65 -2.53 -1.14; Zn 0.67 1.37 2.89; O -1.14 1.89 2.48; O 2.46 0.25 -2.22", "formation_energy_eV": {"r²SCAN": 3.18, "HSE06": 3.51, "DD-PBE0": 4.63, "HISS": 4.54, "HSE06, relaxed": 3.52}, "notes": ["Converging it again in HSE06 moved an atom by 0.5 Å, to the same structure as another site, so the two count once in relaxed HSE06."]}], "lowest_at_charge_0,_from_210_starts": [{"site": "O 151 (Ga2Zn2)", "trapped_electrons": {"of_the_highest_filled_level": "Ga with 3 O has 25% (and gains 0.82 e), Zn with 3 O has 18% (and gains 0.32 e)", "closest_of_those_metals": "Ga–Zn at 2.44 Å, against 3.10 in the perfect film"}, "film's_change": {"furthest_move": "Zn by 1.36 Å", "move_over_0.5_Å": "4 Zn, 2 Ga and 4 O", "bonds_broken": "1 Ga–O and 5 Zn–O", "bonds_made": "2 Ga–O and 6 Zn–O"}, "atoms_within_3.5_Å_xyz": "Ga -0.44 -0.80 0.96; Zn -0.50 1.35 -0.20; O 0.55 -2.33 0.51; Zn -0.87 -0.53 -2.30; O -1.38 1.35 -1.92; O 1.46 2.14 -0.99; O -0.24 2.53 1.34; O 1.04 -0.73 -2.66; O -2.08 -1.14 1.84; O 3.05 -0.02 -0.21; Ga 2.51 1.67 0.50; O 0.10 -0.46 3.03; Zn 2.26 0.58 -2.04; Zn 2.45 -1.88 0.43; O -1.39 -2.33 -1.72; Zn 0.45 1.56 2.87; Ga -0.09 -3.33 -0.92; O 2.27 1.32 2.26", "formation_energy_eV": {"r²SCAN": 3.16, "HSE06": 2.94, "DD-PBE0": 3.05, "HISS": 3.32, "HSE06, relaxed": 2.94}, "notes": ["Here or in a minimum beside it the film itself has relaxed for good, for which 0.05 eV, from the search, was added to every method's energy."]}, {"site": "O 151 (Ga2Zn2)", "trapped_electrons": {"of_the_highest_filled_level": "Ga with 3 O has 22% (and gains 0.72 e), Zn with 3 O has 20% (and gains 0.44 e)", "closest_of_those_metals": "Ga–Zn at 2.35 Å, against 3.10 in the perfect film"}, "film's_change": {"furthest_move": "Ga by 1.10 Å", "move_over_0.5_Å": "1 Ga, 1 Zn and 1 O", "bonds_broken": "2 Zn–O", "bonds_made": "2 Ga–O and 4 Zn–O"}, "atoms_within_3.5_Å_xyz": "Ga -0.45 -0.94 1.07; Zn -1.23 1.07 0.14; Zn -0.72 -0.46 -2.23; O 0.64 -2.35 0.54; O -1.31 1.70 -1.76; O -0.33 2.60 1.11; O 1.65 2.24 -1.07; Ga 2.63 1.51 0.29; O 1.06 -0.26 -2.85; O 0.13 -0.52 3.03; O -1.29 -2.26 -1.69; O -2.09 -1.29 1.93; Zn 0.50 1.54 2.68; Zn 2.56 -1.89 0.45; O 3.27 -0.17 -0.14; O 2.28 1.19 2.08; Zn 0.01 3.19 -1.08; Ga -0.04 -3.34 -0.88; O -3.25 1.17 0.12", "formation_energy_eV": {"r²SCAN": 3.22, "HSE06": 3.04, "DD-PBE0": 3.18, "HISS": 3.52, "HSE06, relaxed": 3.04}}], "level_(+2/0)_from_the_conduction_edge_eV": {"r²SCAN": 0.1, "HSE06": -0.19, "DD-PBE0": -0.69, "HISS": -0.49, "HSE06, relaxed": -0.21}, "methods_agree_on_its_sign": false, "notes": ["The defect was undone at 58 minima of charge +2, and gains of up to 0.08 eV were added back at 128 of all 610."], "run_times": ["rough r²SCAN relaxations of a search, in our DFT code, 88 runs (161 to 162 atoms): 54 to 3,228 s each on 4 vCPUs (AMD EPYC, Intel Xeon).", "relaxations with a learned potential, and not DFT, 2 runs (161 atoms): 80 to 86 s each on one shared H100.", "anneals by molecular dynamics, and relaxations with a learned potential, and not DFT, 2 runs (161 atoms): 121 to 122 s each on one shared H100.", "r²SCAN single points at the search's sites, with the search for lower states, in our DFT code, 7 runs (161 atoms): 260 to 5,633 s each on 8 vCPUs (AMD EPYC, AMD EPYC 9755).", "rough r²SCAN relaxations of a search, in our DFT code, 27 runs (161 atoms): 188 to 1,011 s each on 8 vCPUs (AMD EPYC, AMD EPYC 9755, Intel Xeon).", "r²SCAN relaxation and single point, in our DFT code, 8 runs (161 to 162 atoms): 185 to 444 s each on 8 vCPUs (AMD EPYC, AMD EPYC 9755).", "single points in HSE06, DD-PBE0, HISS, with the search for lower states, in our DFT code, 20 runs (161 to 162 atoms): 35 to 56 s each on one H100.", "HSE06 relaxation and single point, in our DFT code, 8 runs (161 to 162 atoms): 19 to 26 s each on one H100.", "single points in r²SCAN, HSE06, DD-PBE0, HISS, with the search for lower states, in our DFT code (162 atoms): 117 s on one H100.", "single points in HSE06, with the search for lower states, in our DFT code (162 atoms): 39 s on one H100.", "the whole cell's rough r²SCAN force constants, by finite differences, in our DFT code, 15 runs (161 atoms): 99 to 174 s each on one H100.", "r²SCAN saddle search and single point, in our DFT code, 12 runs (161 atoms): 237 to 580 s each on 8 vCPUs (AMD EPYC, AMD EPYC 9755, Intel Xeon).", "HSE06 saddle search and single point, in our DFT code, 12 runs (161 atoms): 23 to 75 s each on one H100.", "the whole cell's rough r²SCAN force constants, by finite differences, in our DFT code, 2 runs (161 atoms): 3,436 to 3,920 s each on 16 vCPUs (AMD EPYC 9755).", "the molecule O₂ in each method, in our DFT code (2 atoms): 79 s on one H200."]}